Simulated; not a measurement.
{"formula": "Zn6Ga8Sn", "space_group": "R-3", "property": "orbital make-up of the electronic states", "method": {"name": "r²SCAN, with Löwdin's projections of the states", "program": "our DFT code", "known_error": "In our tests on 61 crystals, our DFT code and VASP agreed within 0.05 eV on a centre and 1 point on a share nine times in ten, but another choice of orbitals often changes a share by 10 to 60% of itself, and typically moves a centre by 0.1 eV, or by 0.3 for an early metal's d and 0.7 for a metal's p."}, "notes": ["Our DFT code projects the states on free atoms' orbitals, made orthogonal by Löwdin's method, and our own script averages over energy, so counts and shares are approximate.", "A shell's centre is the mean energy of the middle 80% of its filled states, over all its element's atoms, and its marks are the means around their 10% and 90% points. Its count includes its share of the bonds, so a formally empty shell has one too.", "In our tests against measurement (in arXiv:1505.05245 and arXiv:2007.11150), r²SCAN put the d states of Zn and Cd 1.6 to 3.2 eV too high.", "Energies are from the Fermi level, and states are counted down to −17 eV. A shell may have gaps between its marks, so its centre is a mean and needn't be a level. Weight in a distant band can pull a mark far out, and the centre too.", "Densities of states are of both spins, and are converged to about 5%, except beside narrow peaks and in dips. Those at the Fermi level are averaged over about 0.1 eV, so beside a steep edge they take in its tail.", "The rest of the states lies in shells that aren't named, such as most elements' outer s, or in no orbital, as between the atoms. Most metals' empty p shells aren't projected on, so their neighbours' counts and shares take in part of that weight.", "These states are calculated without spin–orbit coupling, which would split Sn 5p.", "The remaining notes are on the crystal's structure and ground state.", "r²SCAN puts grey tin, the reference for Sn, about 0.1 eV per atom too far below white tin, the metal (against the real difference in Mehl et al., arXiv:2010.07168). So a metal's formation energy can be about 0.1 eV too high for each Sn atom, as our fit to measured intermetallics also finds, with a wide scatter. That changes its energy above the hull only where elemental Sn is a competing phase."], "values": {"filled_shells": {"Zn 3d": {"electrons_per_atom": 10.0, "centre_eV": -7.81, "lower_mark_eV": -8.2, "upper_mark_eV": -7.4}, "Ga 4s": {"electrons_per_atom": 1.3, "centre_eV": -6.09, "lower_mark_eV": -10.3, "upper_mark_eV": -1.3}, "Ga 4p": {"electrons_per_atom": 2.4, "centre_eV": -4.13, "lower_mark_eV": -9.0, "upper_mark_eV": -0.8}, "Sn 5s": {"electrons_per_atom": 1.6, "centre_eV": -6.26, "lower_mark_eV": -9.8, "upper_mark_eV": -2.0}, "Sn 5p": {"electrons_per_atom": 2.2, "centre_eV": -3.21, "lower_mark_eV": -8.3, "upper_mark_eV": -0.4}}, "states_at_the_fermi_level_per_eV_per_atom": 0.29, "mean_states_per_eV_per_atom_in_ranges_from_the_fermi_level": {"−1.5 to 0 eV": 0.32, "−0.3 to 0 eV": 0.32, "0 to 0.3 eV": 0.33, "0 to 1.5 eV": 0.34}, "shares_at_the_fermi_level_percent": {"Ga 4p": 49, "Ga 4s": 17, "Sn 5p": 11, "Sn 5s": 1, "Zn 3d": 1, "the rest": 21}, "states_at_the_fermi_level_per_eV_per_atom_of_its_element": {"Zn 3d": 0.008, "Ga 4s": 0.094, "Ga 4p": 0.27, "Sn 5s": 0.062, "Sn 5p": 0.49}}, "structure": {"cell": {"a": 8.023, "c": 14.231}, "sites": [["Zn", "18f", -0.0074, 0.1915, 0.3651], ["Ga", "6c", 0, 0, 0.2083], ["Ga", "18f", 0.0086, 0.6767, 0.132], ["Sn", "3a", 0, 0, 0]], "relaxed_in": "r²SCAN", "starting_structure": "a calculated one from the Alexandria database"}, "ground_state": {"method": "r²SCAN", "program": "our DFT code", "energy_above_hull_meV_per_atom": 107, "magnetic_order": "none"}, "notes_on_the_results": {"notes": ["Within 1.5 eV of the Fermi level the density of states, per eV and atom and averaged over about 0.1 eV, is highest (0.37) at +0.45 eV. Within 1.5 eV of the Fermi level it is lowest (0.29) at −0.70 eV."]}, "run_times": {"this_property": ["Our DFT code, r²SCAN single point with density of states (15 atoms, 6×6×6 k-mesh, 11×11×11 k-mesh for the density of states): 29 s on 16 vCPUs (AMD EPYC)."]}}